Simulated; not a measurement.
{"formula": "MgO", "space_group": "Fm-3m", "property": "a dopant's or impurity's charge states, levels and formation energy", "of": {"defect": "Bi on Mg's site"}, "series": ["Guests on Mg's site in MgO (Fm-3m)", "Bi on Mg's site in different crystals"], "results": {"r²SCAN": {"method": {"name": "r²SCAN supercell at one k-point, searched from several starting structures in PBEsol, corrected for its size, and set against HSE06's band edges, with the energies of the states that are stable or nearly so from a larger supercell of 160 atoms", "program": "VASP 6.6.1 for the supercells and the alignment of the band edges, and our DFT code for the host's permittivities, gap in HSE06 and competing phases, with our own scripts for the search, the relaxations and the size correction", "known_error": "As it's run here, against 16 measured levels of s and p elements on a site (12 in Si or Ge), this method was 0.09 eV off on average, or 7% of the gap (34% at worst), where guessing mid-gap is 31% off. That passed our mark. It gave no value for 2 more. The tests of the method as it's run here weren't blind: the calculation, and our rules for which values count, were refined after results on those cases had been seen, though nothing was fitted to them. Formation energies were checked only for 8 interstitial 3d metals in Si, and were 0.43 eV (16%) from measured ones on average, and mostly too low.", "formation_energies": "They are VASP's, all shifted by under 0.01 eV, which is our DFT code's difference from it on single points at a charge of +1, each with its own elements. That is because VASP's PAW files here are lighter. At a charge of +3 the shifted energy still lies about 0.26 eV above our DFT code's."}, "values": {"host_band_gap_in_HSE06_eV": 6.54, "stable_charges": [3, 2, 1, 0, -1], "transition_levels": [{"charges": "+3/+2", "above_valence_band_eV": 1.31, "below_conduction_band_eV": 5.23}, {"charges": "+2/+1", "above_valence_band_eV": 1.69, "below_conduction_band_eV": 4.85}, {"charges": "+1/0", "above_valence_band_eV": 6.01, "below_conduction_band_eV": 0.53}, {"charges": "0/-1", "above_valence_band_eV": 6.33, "below_conduction_band_eV": 0.2}], "formation_energy_with_fermi_level_at_valence_band_top_eV": {"+3": -2.83, "+2": -1.52, "+1": 0.17, "0": 6.18, "-1": 12.52, "-2": 19.38, "-3": 26.53}, "formation_energy_with_fermi_level_in_mid_gap_eV": 3.44, "growth_for_these_energies": {"favours_the_defect": "most", "chemical_potentials_from_elements_at_0_K_eV": {"Bi": 0.0, "Mg": -3.81}, "in_equilibrium_with": ["elemental Bi", "solid Bi₂O₃ from the Materials Project"]}, "unpaired_electrons": {"+3": 0, "+2": 1, "+1": 0, "0": 1, "-1": null}, "capture_of_a_carrier": {"charge_before": 2, "captures": "electron", "zero_phonon_line_eV": 4.85, "relaxation_energy_eV": 1.08, "mean_phonon_energy_meV": 88, "huang_rhys_factor": 12.2, "classical_barrier_to_nonradiative_capture_eV": 3.3, "emission_peak_if_radiative_eV": 3.77, "emission_width_at_300_K_eV": 0.75}}, "bader_charges": {"method": "Bader's partition of r²SCAN's density in our DFT code, on VASP's structures and spins, in units of e. They are usually much smaller than formal charges.", "by_the_cell's_charge": {"+3": {"guest": 2.59, "atom_that_it_replaces": 1.74, "nearest_neighbours": [{"element": "O", "count": 6, "mean_charge": -1.48, "in_the_perfect_crystal": -1.74}]}, "+2": {"guest": 2.13, "atom_that_it_replaces": 1.74, "nearest_neighbours": [{"element": "O", "count": 6, "mean_charge": -1.54, "in_the_perfect_crystal": -1.74}]}, "+1": {"guest": 1.82, "atom_that_it_replaces": 1.74, "nearest_neighbours": [{"element": "O", "count": 6, "mean_charge": -1.62, "in_the_perfect_crystal": -1.74}]}, "0": {"guest": 1.21, "atom_that_it_replaces": 1.74, "nearest_neighbours": [{"element": "O", "count": 6, "mean_charge": -1.65, "in_the_perfect_crystal": -1.74}]}, "−1": {"guest": 0.6, "atom_that_it_replaces": 1.74, "nearest_neighbours": [{"element": "O", "count": 6, "mean_charge": -1.68, "in_the_perfect_crystal": -1.74}]}}}, "second_code": {"method": "Our DFT code repeated the stable states in r²SCAN as single points on VASP's structures and spins, with its own PAW files and its own energies of the elements. It then searched each for a lower electronic state, with the spin free and the atoms held. The structures, the band edges, any change in a larger supercell and any hydrogen-like estimate are taken from the first calculation, so those aren't checked.", "levels_above_valence_band": {"(+3/+2)": {"VASP_eV": 1.31, "dft_eV": 1.49, "difference_as_percent_of_the_gap": 2.7}, "(+2/+1)": {"VASP_eV": 1.69, "dft_eV": 1.77, "difference_as_percent_of_the_gap": 1.2}, "(+1/0)": {"VASP_eV": 6.01, "dft_eV": 6.04, "difference_as_percent_of_the_gap": 0.5}, "(0/−1)": {"VASP_eV": 6.33, "dft_eV": 6.33, "difference_as_percent_of_the_gap": 0.0}}, "formation_energy_from_the_elements_in_mid_gap": {"VASP_eV": 7.24, "dft_eV": 7.25, "difference_as_percent": 0.0}, "search_by_charge": {"+3": "It found no state more than 0.05 eV lower.", "+2": "It found no state more than 0.05 eV lower.", "+1": "It found no state more than 0.05 eV lower.", "0": "It found no state more than 0.05 eV lower.", "−1": "It found no state more than 0.05 eV lower."}}, "g0w0": {"method": "Our DFT code ran G₀W₀ from r²SCAN, without spin–orbit coupling, on the host's own cell, with a k-mesh of 5×5×5, and on the defect's closed shells, with the supercell's 78 sites and one k-point. A closed shell's quasiparticle gives the level with the atoms held, and our own code corrects that for the cell's size, taking its charge as a point. VASP's energy of the relaxation that follows is added where an electron leaves, and subtracted where one arrives. A level that takes several electrons at once is the mean of its steps. These levels weren't converged in the cell's size or checked against measurements, and a d or f level can depend strongly on the functional from which G₀W₀ starts.", "host's_gap_eV": 8.15, "levels": {"(+3/+2)": {"r²SCAN's_level_as_percent_of_HSE06's_gap": 20, "G₀W₀'s_level_above_its_valence_band_eV": 1.89, "as_percent_of_its_gap": 23, "steps": [{"from_charge": 3, "to_charge": 2, "G₀W₀'s_level_with_the_atoms_held_eV": 3.37, "r²SCAN's_relaxation_energy_eV": 1.54, "change_in_a_larger_supercell_eV": 0.06}]}, "(+2/+1)": {"r²SCAN's_level_as_percent_of_HSE06's_gap": 26, "G₀W₀'s_level_above_its_valence_band_eV": 2.21, "as_percent_of_its_gap": 27, "steps": [{"from_charge": 1, "to_charge": 2, "G₀W₀'s_level_with_the_atoms_held_eV": 1.22, "r²SCAN's_relaxation_energy_eV": 0.93, "change_in_a_larger_supercell_eV": 0.06}]}, "(+1/0)": {"r²SCAN's_level_as_percent_of_HSE06's_gap": 92, "G₀W₀'s_level_above_its_valence_band_eV": 6.88, "as_percent_of_its_gap": 84, "steps": [{"from_charge": 1, "to_charge": 0, "G₀W₀'s_level_with_the_atoms_held_eV": 8.08, "r²SCAN's_relaxation_energy_eV": 1.19}]}}}}, "HSE06": {"method": {"name": "HSE06 supercell at one k-point, with the atoms relaxed from where r²SCAN left them after a search in PBEsol, and corrected for its size, with r²SCAN's changes of energy in a larger supercell of 160 atoms", "program": "Our DFT code, after the semilocal runs in VASP 6.6.1, with our own scripts for the search, the relaxations and the size correction", "known_error": "As it's run here, against 18 measured levels of s and p elements on a site (13 in Si or Ge), this method was 0.08 eV off on average, or 9% of the gap (36% at worst), and mostly too high, where guessing mid-gap is 32% off. That passed our mark. The tests of the method as it's run here weren't blind: the calculation, and our rules for which values count, were refined after results on those cases had been seen, though nothing was fitted to them."}, "values": {"host_band_gap_eV": 6.54, "stable_charges": [3, 2, 1, 0, -1], "transition_levels": [{"charges": "+3/+2", "above_valence_band_eV": 1.45, "below_conduction_band_eV": 5.09}, {"charges": "+2/+1", "above_valence_band_eV": 1.67, "below_conduction_band_eV": 4.87}, {"charges": "+1/0", "above_valence_band_eV": 5.96, "below_conduction_band_eV": 0.58}, {"charges": "0/-1", "above_valence_band_eV": 6.2, "below_conduction_band_eV": 0.34}], "capture_of_a_carrier": {"charge_before": 2, "captures": "electron", "zero_phonon_line_eV": 4.87, "relaxation_energy_eV": 1.22, "mean_phonon_energy_meV": 88, "huang_rhys_factor": 13.9, "classical_barrier_to_nonradiative_capture_eV": 2.74, "emission_peak_if_radiative_eV": 3.65, "emission_width_at_300_K_eV": 0.8}}}, "DD-RSH-CAM": {"method": {"name": "DD-RSH-CAM supercell at one k-point, with the atoms relaxed from where r²SCAN left them after a search in PBEsol, and also from where the other hybrid did, and corrected for its size, with r²SCAN's changes of energy in a larger supercell of 160 atoms", "program": "Our DFT code, after the semilocal runs in VASP 6.6.1, with our own scripts for the search, the relaxations and the size correction", "known_error": "As it's run here, against 16 measured levels of s and p elements on a site (13 in Si or Ge), this method was 0.10 eV off on average, or 10% of the gap (42% at worst), and mostly too high, where guessing mid-gap is 31% off. That passed our mark. It gave no value for 2 more. The tests of the method as it's run here weren't blind: the calculation, and our rules for which values count, were refined after results on those cases had been seen, though nothing was fitted to them."}, "values": {"host_band_gap_eV": 8.53, "stable_charges": [3, 2, 1, 0, -1, -2, -3], "transition_levels": [{"charges": "+3/+2", "above_valence_band_eV": 3.05, "below_conduction_band_eV": 5.48}, {"charges": "+2/+1", "above_valence_band_eV": 3.09, "below_conduction_band_eV": 5.44}, {"charges": "+1/0", "above_valence_band_eV": 7.33, "below_conduction_band_eV": 1.2}, {"charges": "0/-1", "above_valence_band_eV": 7.55, "below_conduction_band_eV": 0.97}, {"charges": "-1/-2", "above_valence_band_eV": 7.77, "below_conduction_band_eV": 0.75}, {"charges": "-2/-3", "above_valence_band_eV": 7.96, "below_conduction_band_eV": 0.57}], "capture_of_a_carrier": {"charge_before": 2, "captures": "electron", "zero_phonon_line_eV": 5.44, "relaxation_energy_eV": 1.34, "mean_phonon_energy_meV": 88, "huang_rhys_factor": 15.2, "classical_barrier_to_nonradiative_capture_eV": 3.14, "emission_peak_if_radiative_eV": 4.1, "emission_width_at_300_K_eV": 0.84}}}}, "agreement": "The functionals r²SCAN, HSE06 and DD-RSH-CAM agree that this defect can turn positive (a donor level) or negative (an acceptor level), but not on its charges: in r²SCAN and HSE06 it is stable at a charge of +3, +2, +1, 0 and −1; in DD-RSH-CAM at +3, +2, +1, 0, −1, −2 and −3. A level counts here however deep it is, and needn't dope the crystal. Of the levels that can be compared, (+3/+2) differs most: r²SCAN, HSE06 and DD-RSH-CAM put it 20%, 22% and 36% of the way up their gaps, and differ by 16% of the gap. These results aren't independent: the hybrids start from r²SCAN's structures and spins, or from each other's, and try no other charge, and r²SCAN takes HSE06's band edges. At a charge of −1 their spins differ, with a net moment of 2 μB in r²SCAN, 0 μB in HSE06 and 2 μB in DD-RSH-CAM.", "formation_energy_from_the_elements_in_mid_gap": {"about": "The guest comes from its element at 0 K, and any atom that it replaces returns to its own, so no compound limits their chemical potentials. The Fermi level is in the middle of HSE06's gap, and each method has its own lowest charge there. The elements have r²SCAN's structures and magnetic orders in each method, but for weak moments and moves worth under 0.05 eV, and any change that r²SCAN found in a larger supercell is added in each. Unless it's noted otherwise, the r²SCAN and rev-vdW-DF2 values are VASP's, shifted by our DFT code's difference from it on single points in r²SCAN. The HSE06 value comes from the same code and supercells as its levels, with no dispersion forces. The rev-vdW-DF2 value comes from single points in VASP on r²SCAN's structures and spins, at each charge within 0.5 eV of the lowest in r²SCAN. HSE06's and rev-vdW-DF2's formation energies haven't been checked against measurements.", "r²SCAN": {"program": "VASP, shifted towards our DFT code", "charge": 1, "energy_eV": 7.25}, "HSE06": {"program": "our DFT code", "charge": 1, "energy_eV": 7.26, "by_charge_with_fermi_level_at_valence_band_top_eV": {"+3": 0.87, "+2": 2.32, "+1": 3.99, "0": 9.95, "−1": 16.15}}, "rev-vdW-DF2": {"program": "VASP, shifted towards our DFT code", "charge": 1, "energy_eV": 6.97}, "agreement": {"on_the_sign": "they agree", "spread_eV": 0.29, "spread_as_percent_of_the_mean_size": 4}}, "explaining_quantities": {"about": "These are for the first supercell, and the charges that came out stable, except those whose energy is only an estimate. Each functional relaxes from the last one's structure, and stops once it's predicted to gain under 8 meV more (16 in r²SCAN, after its first step), so distances may be a few hundredths of an Å off its own minimum, or still the last one's. One k-point can split bonds that should be equal, by as much as 6% for a soft centre in a narrow gap, and so a splitting of that size doesn't show a real distortion. A guest's move off its site may be false too. Orbitals are Kohn–Sham ones at the supercell's one k-point, which misses the band edges, and count from that functional's own valence-band top with no correction for the cell's charge, so they aren't transition levels. The nearest atoms needn't all be bonded.", "host_band_edges_on_r²SCAN's_structure_with_the_mean_potentials_aligned": {"r²SCAN": {"valence_band_top_eV": 0.0, "conduction_band_bottom_eV": 5.66}, "HSE06": {"valence_band_top_eV": -0.84, "conduction_band_bottom_eV": 5.7}}, "host_static_permittivity_in_r²SCAN_principal_values": [9.8, 9.8, 9.8], "r²SCAN": {"moments_and_shares": "within VASP's atomic spheres", "nearest_atoms_of_the_replaced_atom_Å": {"O": [2.1, 2.1, 2.1, 2.1, 2.1, 2.1]}, "by_charge": {"+3": {"nearest_atoms_Å": {"O": [2.08, 2.08, 2.08, 2.09, 2.09, 2.09]}, "guest_off_its_site_Å": 0.01, "largest_move_of_a_host_atom_Å": 0.13, "the_cell's_moment_μB": 0, "highest_filled_orbital": {"eV": -0.38, "percent_on_the_guest": 0}, "lowest_empty_orbital": {"eV": 1.99, "percent_on_the_guest": 32}}, "+2": {"no_atom_moved_in_this_functional": true, "nearest_atoms_Å": {"O": [2.19, 2.19, 2.19, 2.19, 2.19, 2.2]}, "guest_off_its_site_Å": 0.01, "largest_move_of_a_host_atom_Å": 0.11, "the_cell's_moment_μB": 1, "moment_on_the_guest_μB": 0.16, "highest_filled_orbital": {"eV": 0.98, "percent_on_the_guest": 26}, "lowest_empty_orbital": {"eV": 1.6, "percent_on_the_guest": 27}}, "+1": {"no_atom_moved_in_this_functional": true, "nearest_atoms_Å": {"O": [2.26, 2.26, 2.26, 2.27, 2.27, 2.27]}, "guest_off_its_site_Å": 0.0, "largest_move_of_a_host_atom_Å": 0.17, "the_cell's_moment_μB": 0, "highest_filled_orbital": {"eV": 1.22, "percent_on_the_guest": 24}, "lowest_empty_orbital": {"eV": 6.02, "percent_on_the_guest": 37}}, "0": {"nearest_atoms_Å": {"O": [2.33, 2.33, 2.34, 2.35, 2.35, 2.36]}, "guest_off_its_site_Å": 0.01, "largest_move_of_a_host_atom_Å": 0.28, "the_cell's_moment_μB": 1, "moment_on_the_guest_μB": 0.36, "highest_filled_orbital": {"eV": 4.64, "percent_on_the_guest": 46}, "lowest_empty_orbital": {"eV": 5.81, "percent_on_the_guest": 43}}, "-1": {"is_settled": false, "nearest_atoms_Å": {"O": [2.39, 2.4, 2.41, 2.41, 2.42, 2.42], "Mg": [2.96, 2.96, 2.97, 2.97, 2.97, 2.97]}, "guest_off_its_site_Å": 0.01, "largest_move_of_a_host_atom_Å": 0.34, "the_cell's_moment_μB": 2, "moment_on_the_guest_μB": 0.76, "highest_filled_orbital": {"eV": 4.71, "percent_on_the_guest": 47}, "lowest_empty_orbital": {"eV": 6.04, "percent_on_the_guest": 41}}}}, "HSE06": {"moments_and_shares": "Hirshfeld's and Voronoi's, in our DFT code", "nearest_atoms_of_the_replaced_atom_Å": {"O": [2.1, 2.1, 2.1, 2.1, 2.1, 2.1]}, "by_charge": {"+3": {"nearest_atoms_Å": {"O": [2.07, 2.07, 2.07, 2.07, 2.07, 2.07]}, "guest_off_its_site_Å": 0.0, "largest_move_of_a_host_atom_Å": 0.12, "the_cell's_moment_μB": 0, "highest_filled_orbital": {"eV": -0.4, "percent_on_the_guest": 0}, "lowest_empty_orbital": {"eV": 3.36, "percent_on_the_guest": 26}}, "+2": {"nearest_atoms_Å": {"O": [2.17, 2.17, 2.17, 2.17, 2.17, 2.18]}, "guest_off_its_site_Å": 0.01, "largest_move_of_a_host_atom_Å": 0.11, "the_cell's_moment_μB": 1, "moment_on_the_guest_μB": 0.21, "highest_filled_orbital": {"eV": 1.53, "percent_on_the_guest": 24}, "lowest_empty_orbital": {"eV": 2.92, "percent_on_the_guest": 24}}, "+1": {"nearest_atoms_Å": {"O": [2.26, 2.26, 2.26, 2.26, 2.26, 2.26]}, "guest_off_its_site_Å": 0.0, "largest_move_of_a_host_atom_Å": 0.15, "the_cell's_moment_μB": 0, "highest_filled_orbital": {"eV": 1.59, "percent_on_the_guest": 22}, "lowest_empty_orbital": {"eV": 7.03, "percent_on_the_guest": 18}}, "0": {"nearest_atoms_Å": {"O": [2.32, 2.32, 2.32, 2.33, 2.33, 2.34]}, "guest_off_its_site_Å": 0.01, "largest_move_of_a_host_atom_Å": 0.27, "the_cell's_moment_μB": 1, "moment_on_the_guest_μB": 0.37, "highest_filled_orbital": {"eV": 5.25, "percent_on_the_guest": 31}, "lowest_empty_orbital": {"eV": 6.88, "percent_on_the_guest": 25}}, "-1": {"nearest_atoms_Å": {"O": [2.36, 2.36, 2.39, 2.39, 2.4, 2.41], "Mg": [2.93, 2.93]}, "guest_off_its_site_Å": 0.01, "largest_move_of_a_host_atom_Å": 0.37, "the_cell's_moment_μB": 0, "highest_filled_orbital": {"eV": 5.31, "percent_on_the_guest": 30}, "lowest_empty_orbital": {"eV": 7.21, "percent_on_the_guest": 24}}}}, "DD-RSH-CAM": {"moments_and_shares": "Hirshfeld's and Voronoi's, in our DFT code", "nearest_atoms_of_the_replaced_atom_Å": {"O": [2.1, 2.1, 2.1, 2.1, 2.1, 2.1]}, "by_charge": {"+3": {"nearest_atoms_Å": {"O": [2.05, 2.05, 2.05, 2.05, 2.05, 2.05]}, "guest_off_its_site_Å": 0.0, "largest_move_of_a_host_atom_Å": 0.12, "the_cell's_moment_μB": 0, "highest_filled_orbital": {"eV": -0.42, "percent_on_the_guest": 0}, "lowest_empty_orbital": {"eV": 5.93, "percent_on_the_guest": 28}}, "+2": {"nearest_atoms_Å": {"O": [2.16, 2.16, 2.16, 2.16, 2.16, 2.17]}, "guest_off_its_site_Å": 0.01, "largest_move_of_a_host_atom_Å": 0.11, "the_cell's_moment_μB": 1, "moment_on_the_guest_μB": 0.2, "highest_filled_orbital": {"eV": 2.09, "percent_on_the_guest": 27}, "lowest_empty_orbital": {"eV": 5.26, "percent_on_the_guest": 27}}, "+1": {"nearest_atoms_Å": {"O": [2.25, 2.25, 2.25, 2.25, 2.25, 2.25]}, "guest_off_its_site_Å": 0.0, "largest_move_of_a_host_atom_Å": 0.15, "the_cell's_moment_μB": 0, "highest_filled_orbital": {"eV": 2.1, "percent_on_the_guest": 24}, "lowest_empty_orbital": {"eV": 9.13, "percent_on_the_guest": 15}}, "0": {"nearest_atoms_Å": {"O": [2.31, 2.31, 2.32, 2.33, 2.33, 2.34]}, "guest_off_its_site_Å": 0.01, "largest_move_of_a_host_atom_Å": 0.27, "the_cell's_moment_μB": 1, "moment_on_the_guest_μB": 0.38, "highest_filled_orbital": {"eV": 5.82, "percent_on_the_guest": 33}, "lowest_empty_orbital": {"eV": 8.96, "percent_on_the_guest": 24}}, "-1": {"nearest_atoms_Å": {"O": [2.39, 2.4, 2.4, 2.41, 2.41, 2.42], "Mg": [2.97, 2.97, 2.98, 2.98, 2.98, 2.98]}, "guest_off_its_site_Å": 0.01, "largest_move_of_a_host_atom_Å": 0.34, "the_cell's_moment_μB": 2, "moment_on_the_guest_μB": 0.78, "highest_filled_orbital": {"eV": 5.67, "percent_on_the_guest": 34}, "lowest_empty_orbital": {"eV": 9.04, "percent_on_the_guest": 23}}, "-2": {"nearest_atoms_Å": {"O": [2.19, 2.39, 2.4, 2.64, 2.65], "Mg": [2.67, 2.68]}, "guest_off_its_site_Å": 0.55, "largest_move_of_a_host_atom_Å": 0.78, "the_cell's_moment_μB": 1, "moment_on_the_guest_μB": 0.41, "highest_filled_orbital": {"eV": 5.5, "percent_on_the_guest": 35}, "lowest_empty_orbital": {"eV": 8.74, "percent_on_the_guest": 30}}, "-3": {"nearest_atoms_Å": {"O": [2.21, 2.5, 2.54, 2.73, 2.75], "Mg": [2.57, 2.58, 2.74]}, "guest_off_its_site_Å": 0.81, "largest_move_of_a_host_atom_Å": 1.14, "the_cell's_moment_μB": 0, "highest_filled_orbital": {"eV": 5.33, "percent_on_the_guest": 34}, "lowest_empty_orbital": {"eV": 9.62, "percent_on_the_guest": 5}}}}}, "structure": {"host": {"relaxed_in": "r²SCAN", "relaxed_by": "our DFT code", "cell": {"a": 4.204}, "sites": [["Mg", "4a", 0, 0, 0], ["O", "4b", 0.5, 0.5, 0.5]], "starting_structure": "a measured one from the Crystallography Open Database"}, "defect_in_r²SCAN": {"supercell_vectors_Å": [[-6.306, 4.204, 6.306], [-6.306, -6.306, 4.204], [6.306, 4.204, 6.306]], "the_16_nearest_atoms_from_the_guest_by_charge_Å": {"+3": [["O", 0.01, 2.08, 0.0], ["O", -2.08, -0.01, 0.0], ["O", 0.01, -0.01, -2.08], ["O", 0.01, -2.09, 0.01], ["O", 0.01, 0.0, 2.09], ["O", 2.09, -0.01, 0.0], ["Mg", 0.01, 2.18, -2.18], ["Mg", -2.18, 2.18, 0.0], ["Mg", -2.18, -0.01, -2.18], ["Mg", 0.01, 2.18, 2.19], ["Mg", 0.01, -2.19, -2.18], ["Mg", -2.19, 0.0, 2.19], ["Mg", 2.2, 2.18, 0.0], ["Mg", -2.19, -2.2, 0.01], ["Mg", 0.01, -2.2, 2.19], ["Mg", 2.2, -0.01, -2.18]], "+2": [["O", 0.0, 0.0, -2.19], ["O", 0.0, 2.19, 0.0], ["O", 2.19, 0.0, 0.01], ["O", 0.0, -2.19, 0.01], ["O", -2.19, 0.0, 0.01], ["O", 0.0, 0.0, 2.2], ["Mg", 0.0, 2.17, -2.17], ["Mg", 0.0, -2.17, -2.17], ["Mg", -2.18, 0.0, -2.17], ["Mg", 2.18, -0.01, -2.17], ["Mg", 2.18, 2.17, 0.0], ["Mg", 0.0, 2.17, 2.18], ["Mg", -2.18, 2.17, 0.0], ["Mg", 2.18, -2.18, 0.01], ["Mg", 0.0, -2.18, 2.18], ["Mg", -2.18, -2.18, 0.01]], "+1": [["O", 0.0, 2.26, 0.0], ["O", 0.0, 0.0, 2.26], ["O", 0.0, 0.0, -2.26], ["O", 0.0, -2.27, 0.0], ["O", -2.27, 0.0, 0.0], ["O", 2.27, 0.0, 0.0], ["Mg", 0.0, 2.16, -2.16], ["Mg", 0.0, 2.16, 2.16], ["Mg", 0.0, -2.16, -2.16], ["Mg", 0.0, -2.16, 2.16], ["Mg", -2.16, 0.0, 2.16], ["Mg", 2.16, 2.16, 0.0], ["Mg", -2.16, 0.0, -2.16], ["Mg", -2.16, 2.16, 0.0], ["Mg", 2.17, 0.0, 2.16], ["Mg", -2.16, -2.16, 0.0]], "0": [["O", 2.33, -0.08, -0.07], ["O", -2.33, 0.07, 0.08], ["O", 0.07, 0.09, -2.33], ["O", -0.08, 2.34, -0.1], ["O", -0.08, -0.11, 2.35], ["O", 0.08, -2.36, 0.12], ["Mg", 0.0, -2.12, -2.11], ["Mg", -0.01, 2.11, 2.12], ["Mg", 2.12, 2.12, -0.01], ["Mg", -2.13, 0.0, -2.12], ["Mg", 2.12, -0.01, 2.13], ["Mg", -2.12, -2.13, 0.02], ["Mg", 0.0, 2.16, -2.16], ["Mg", 2.17, -0.01, -2.16], ["Mg", -2.17, 2.17, 0.0], ["Mg", 2.16, -2.18, 0.01]], "-1, not settled": [["O", -0.1, -0.08, 2.39], ["O", 0.11, 0.09, -2.4], ["O", -0.09, -2.4, 0.1], ["O", -2.41, -0.09, 0.1], ["O", 0.1, 2.41, -0.11], ["O", 2.42, 0.1, -0.1], ["Mg", 0.0, 2.1, 2.08], ["Mg", 0.0, -2.09, -2.09], ["Mg", 2.1, -2.09, 0.0], ["Mg", -2.1, 2.1, -0.01], ["Mg", -2.1, 0.0, -2.1], ["Mg", 2.11, 0.01, 2.09], ["Mg", -0.01, -2.15, 2.15], ["Mg", -2.15, -2.15, 0.02], ["Mg", -2.16, -0.01, 2.15], ["Mg", 0.02, 2.16, -2.16]]}}}, "notes": {"on all the methods": ["Charges from +3 to −3 were calculated, in a supercell of 78 atoms whose images lie 9.9 Å apart. There, at one mean-value k-point, away from Γ, VASP relaxed 61 defect structures with PBEsol, and then, with r²SCAN, the best at each charge that the defect held. A relaxation stops, often at its first step in the second functional, once it is predicted to gain under 4 meV more in the first or 8 meV in the second (16 after its first step), and that gain is counted. One that runs out of steps may have up to 50 meV left. The size correction (after Kumagai and Oba) uses a static permittivity of 9.8. Of the structures in PBEsol, 32 began from random distortions, at charges of +3, +2, +1, 0, −1 and −2. Where PBEsol left other forms near the best there, the lowest few were relaxed in r²SCAN too. Last, four in PBEsol began from the best structure of a nearby charge. That stage found no clearly lower state that is counted.", "Only the nearest neighbours are listed, so longer bonds may be left out.", "Every value leaves out spin–orbit coupling, which in r²SCAN hardly changes the host's gap.", "The host was relaxed with its symmetry kept. On a coarser k-mesh that both codes took, VASP's gap with the supercell's PAW files differs from our DFT code's in HSE06 by −0.033 eV (−0.5%), and in DD-RSH-CAM by −0.105 eV (−1.2%). The conduction-band bottom is set by our DFT code's gap, so depths below it from VASP's cells would change by as much against VASP's own.", "DD-RSH-CAM's share of exact exchange comes from the electronic permittivity in r²SCAN, and wasn't made self-consistent. Fitted to the screening in the random-phase approximation on r²SCAN's bands, its inverse range is 1.47 Å⁻¹.", "The search can still miss a lower structure. In 91 settled defects of a random sample, twelve further random starting structures at each charge that they held lowered the least energy at some Fermi level by over 0.1 eV in 11, in r²SCAN's first supercell. The median of those falls was 0.4 eV (17% of the gap), and the largest 1.9 eV. Counting unstable charges too, 27 of 424 states fell by over 0.1 eV. This record's values include no such further random structures.", "To scale any error here, 0.1 eV is 1.5% of this crystal's gap in HSE06. The tests and other runs of ours that the methods' notes cite mostly used earlier builds of the programs."], "on r²SCAN": ["Aligned by the mean electrostatic potential, HSE06's valence-band top lies 0.84 eV below r²SCAN's, and its conduction-band bottom 0.04 eV above r²SCAN's, whose gap is 5.66 eV with the supercell's settings. Unless it is said below, a deep level stays put while those edges move, so its depth changes by that edge's shift.", "With r²SCAN, VASP also relaxed the states that are stable or nearly so in a larger supercell, of 160 atoms whose images lie 12.6 Å apart, and corrected them likewise. That changed their energies by −0.20 eV at +3, −0.14 eV at +2, −0.09 eV at +1, −0.08 eV at 0 and −0.12 eV at −1. The results include those changes, while the structures and the relaxation that follows a capture are the first cell's. Any other charge takes the change of the nearest one that was repeated. Counting from the valence-band top, the first cell alone gave (+3/+2) at 1.24 eV; (+2/+1) at 1.63 eV; (+1/0) at 6.01 eV; (0/−1) at 6.37 eV.", "At a charge of +3, it has 6 O at 2.09 Å, where Mg had 6 O at 2.10 Å. At a charge of +2, with one unpaired electron and 89% of the atoms' spin on one Bi and six O, it has 6 O at 2.19 Å, where Mg had 6 O at 2.10 Å. At a charge of +1, it has 6 O at 2.26 Å, where Mg had 6 O at 2.10 Å. At a charge of 0, with one unpaired electron and 48% of the atoms' spin on one Bi, it has 6 O at 2.33 to 2.36 Å, where Mg had 6 O at 2.10 Å. At a charge of −1, with two unpaired electrons and 49% of the atoms' spin on one Bi, it has 6 O at 2.41 Å, where Mg had 6 O at 2.10 Å.", "At a charge of +2 the defect can capture an electron from the conduction-band bottom, which frees 4.85 eV. The atoms then move, by 0.8 amu^½ Å in mass-weighted distance, and give 1.08 eV to phonons, so the emission peaks at 3.77 eV. Of that relaxation, 0.53 eV is the correction for the cell's size, mostly for the ions' polarisation beyond it. The motion and its forces are only those within the cell. By the forces that set off that motion, the phonons' mean energy is 88 meV, and so the Huang–Rhys factor is 12. That makes the band 0.73 eV wide at half its height in the cold, and 0.75 eV at 300 K. The two states' parabolas cross 3.3 eV up, which is the classical barrier to capture without light. Any error in HSE06's gap passes into these energies. Stiff modes rule the phonons' mean energy, so the Huang–Rhys factor is a lower bound. In our tests of an earlier version of this method in GaN, emission peaks were 0.15 to 0.9 eV too low, or 4 to 26% of its gap.", "The spin isn't settled, since in the first supercell, with no unpaired electrons the charge of −1 lies only about 0.04 eV higher than with two. Spin–orbit coupling is left out, and could move a level in the 6p shell of Bi by half an eV or more, though hardly one in its 6s shell.", "O₂ is taken as no richer than at 1000 K and 1 bar, and all else is at 0 K. With the Fermi level less than 0.94 eV above the valence-band top its energy is below zero, so it would form until it had pushed the Fermi level back.", "The size correction reaches 3.1 eV in the first supercell, so the energy at a charge of +3 and +2 is less sure. HSE06 often makes so wide a gap too narrow, by a few tenths of an eV or, in the widest, by over 2 eV, so levels may lie further from one edge or both than is given, and one just inside the true gap may be missed. The edges' error also passes into the formation energies of charged states, and of those with a shallow or localised carrier.", "The chemical potentials rest on energies at 0 K in r²SCAN, by our DFT code, of the elements, the host and any competing phases, each relaxed within its symmetry and searched for lower magnetic states in small cells. Those phases were picked from lists of known and predicted crystals by earlier calculations and learned potentials' estimates, so one may have been missed. Unmeasured cells that seem to be only the host with a little of the guest weren't counted."], "on HSE06": ["Our DFT code then relaxed the perfect cell and eight of the defect's structures in HSE06, on the same lattice. The perfect cell's atoms hardly moved. The valence-band top is the perfect cell's highest level, moved by HSE06's step from its k-point to the true top, and the gap of 6.5 eV is HSE06's by our DFT code.", "At each structure's end our DFT code searched for a lower electronic state, with the net spin free. The atoms were held in that search, so it can miss a state that is lower only once they have moved. For the states that count it found none more than 0.03 eV lower.", "With r²SCAN, VASP also relaxed the states that are stable or nearly so in a larger supercell, of 160 atoms whose images lie 12.6 Å apart, and corrected them likewise. That changed their energies by −0.20 eV at +3, −0.14 eV at +2, −0.09 eV at +1, −0.08 eV at 0 and −0.12 eV at −1. HSE06 wasn't run in that cell, and its energies at those charges are given the same changes. Any other charge takes the change of the nearest one that was repeated.", "As the Fermi level rises through the gap, the defect's charge goes from +3 to +2, then +1, then 0, then −1. (+3/+2) lies 1.45 eV above the valence-band top and 5.09 eV below the conduction-band bottom. (+2/+1) lies 1.67 eV above the valence-band top and 4.87 eV below the conduction-band bottom. (+1/0) lies 5.96 eV above the valence-band top and 0.58 eV below the conduction-band bottom. (0/−1) lies 6.20 eV above the valence-band top and 0.34 eV below the conduction-band bottom.", "Counting from the valence-band top, the study from r²SCAN's energies, in the same gap, has (+3/+2) at 1.31 eV; (+2/+1) at 1.69 eV; (+1/0) at 6.01 eV; (0/−1) at 6.33 eV.", "At a charge of +3, it has 6 O at 2.07 Å, where Mg had 6 O at 2.10 Å. At a charge of +2, with one unpaired electron and 89% of the atoms' spin on one Bi and six O, it has 6 O at 2.17 Å, where Mg had 6 O at 2.10 Å. At a charge of +1, it has 6 O at 2.26 Å, where Mg had 6 O at 2.10 Å. At a charge of 0, with one unpaired electron and 37% of the atoms' spin on one Bi, it has 6 O at 2.32 to 2.34 Å, where Mg had 6 O at 2.10 Å. At a charge of −1, it has 6 O at 2.36 to 2.41 Å, where Mg had 6 O at 2.10 Å.", "At a charge of −3 it can rearrange, but the best such structure that was found misses being stable by 0.36 eV where it comes nearest: it has 5 O at 2.23 to 2.72 Å and 2 Mg at 2.57 to 2.60 Å, where Mg had 6 O at 2.10 Å (of which 1 O is now 2.99 Å away), and lies 0.7 Å off the site, and one O atom has moved 1.1 Å away from the defect's site.", "The defect's own relaxation in HSE06 gained 0.03 eV at +3, 0.03 eV at +2, 0.01 eV at +1, 0.02 eV at 0, 0.00 eV at −1, 0.02 eV at −2 and 0.06 eV at −3.", "At a charge of +2 the defect can capture an electron from the conduction-band bottom, which frees 4.87 eV. The atoms then move, by 0.9 amu^½ Å in mass-weighted distance, and give 1.22 eV to phonons, so the emission peaks at 3.65 eV. Of that relaxation, 0.52 eV is the correction for the cell's size, mostly for the ions' polarisation beyond it. The motion and its forces are only those within the cell. By the forces that set off that motion, the phonons' mean energy is 88 meV, and so the Huang–Rhys factor is 14. That makes the band 0.77 eV wide at half its height in the cold, and 0.80 eV at 300 K. The two states' parabolas cross 2.7 eV up, which is the classical barrier to capture without light. Any error in HSE06's gap passes into these energies. Stiff modes rule the phonons' mean energy, so the Huang–Rhys factor is a lower bound. This hybrid's light, as it's calculated here, wasn't checked against measurement.", "Spin–orbit coupling is left out, and could move a level in the 6p shell of Bi by half an eV or more, though hardly one in its 6s shell.", "The charge +2 is stable by only 0.11 eV, which is within this method's error, so it may not be stable at all. HSE06 often makes so wide a gap too narrow, by a few tenths of an eV or, in the widest, by over 2 eV, so levels may lie further from one edge or both than is given, and one just inside the true gap may be missed."], "on DD-RSH-CAM": ["Our DFT code then relaxed the perfect cell and nine of the defect's structures in DD-RSH-CAM, on the same lattice. The perfect cell's atoms hardly moved. The valence-band top is the perfect cell's highest level, moved by DD-RSH-CAM's step from its k-point to the true top, and the gap of 8.5 eV is DD-RSH-CAM's by our DFT code. DD-RSH-CAM's share of exact exchange falls from 100% at short range to 33% at long range, which is the inverse of the crystal's electronic permittivity, and is half way between at 0.3 Å.", "At each structure's end our DFT code searched for a lower electronic state, with the net spin free. The atoms were held in that search, so it can miss a state that is lower only once they have moved. For the states that count it found none more than 0.03 eV lower.", "At a charge of −1 the defect was also relaxed from the structure and spin that it has in HSE06, which gave no clearly lower state that it holds tightly.", "With r²SCAN, VASP also relaxed the states that are stable or nearly so in a larger supercell, of 160 atoms whose images lie 12.6 Å apart, and corrected them likewise. That changed their energies by −0.20 eV at +3, −0.14 eV at +2, −0.09 eV at +1, −0.08 eV at 0 and −0.12 eV at −1. DD-RSH-CAM wasn't run in that cell, and its energies at those charges are given the same changes. Any other charge takes the change of the nearest one that was repeated.", "As the Fermi level rises through the gap, the defect's charge goes from +3 to +2, then +1, then 0, then −1, then −2, then −3. (+3/+2) lies 3.05 eV above the valence-band top and 5.48 eV below the conduction-band bottom. (+2/+1) lies 3.09 eV above the valence-band top and 5.44 eV below the conduction-band bottom. (+1/0) lies 7.33 eV above the valence-band top and 1.20 eV below the conduction-band bottom. (0/−1) lies 7.55 eV above the valence-band top and 0.97 eV below the conduction-band bottom. (−1/−2) lies 7.77 eV above the valence-band top and 0.75 eV below the conduction-band bottom. (−2/−3) lies 7.96 eV above the valence-band top and 0.57 eV below the conduction-band bottom.", "Counting from the valence-band top, the study from r²SCAN's energies, in HSE06's gap of 6.5 eV, has (+3/+2) at 1.31 eV; (+2/+1) at 1.69 eV; (+1/0) at 6.01 eV; (0/−1) at 6.33 eV. That puts (+3/+2) 5.23 eV, (+2/+1) 4.85 eV, (+1/0) 0.53 eV and (0/−1) 0.20 eV below HSE06's conduction-band bottom.", "At a charge of +3, it has 6 O at 2.05 Å, where Mg had 6 O at 2.10 Å. At a charge of +2, with one unpaired electron and 92% of the atoms' spin on one Bi and six O, it has 6 O at 2.16 Å, where Mg had 6 O at 2.10 Å. At a charge of +1, it has 6 O at 2.25 Å, where Mg had 6 O at 2.10 Å. At a charge of 0, with one unpaired electron and 38% of the atoms' spin on one Bi, it has 6 O at 2.31 to 2.34 Å, where Mg had 6 O at 2.10 Å. At a charge of −1, with two unpaired electrons and 39% of the atoms' spin on one Bi, it has 6 O at 2.39 to 2.42 Å, where Mg had 6 O at 2.10 Å.", "The defect's own relaxation in DD-RSH-CAM gained 0.11 eV at +3, 0.07 eV at +2, 0.03 eV at +1, 0.03 eV at 0, 0.01 eV at −1, 0.09 eV at −2 and 0.13 eV at −3.", "At a charge of +2 the defect can capture an electron from the conduction-band bottom, which frees 5.44 eV. The atoms then move, by 1.0 amu^½ Å in mass-weighted distance, and give 1.34 eV to phonons, so the emission peaks at 4.10 eV. Of that relaxation, 0.53 eV is the correction for the cell's size, mostly for the ions' polarisation beyond it. The motion and its forces are only those within the cell. By the forces that set off that motion, the phonons' mean energy is 88 meV, and so the Huang–Rhys factor is 15. That makes the band 0.81 eV wide at half its height in the cold, and 0.84 eV at 300 K. The two states' parabolas cross 3.1 eV up, which is the classical barrier to capture without light. Any error in DD-RSH-CAM's gap passes into these energies. Stiff modes rule the phonons' mean energy, so the Huang–Rhys factor is a lower bound. This hybrid's light, as it's calculated here, wasn't checked against measurement.", "Spin–orbit coupling is left out, and could move a level in the 6p shell of Bi by half an eV or more, though hardly one in its 6s shell.", "The charges +2, 0, −1 and −2 are stable by 0.11 eV at most, which is within this method's error, so they may not all be stable. In our tests on oxides of Zn, Cd or main-group metals, DD-RSH-CAM's gap was usually wider than the measured one, in nine of them by 0.7 eV on average. So this gap may be too wide, and levels may lie nearer one edge or both than is given."]}, "run_times": ["HSE06 single point, with a search for lower states, in our DFT code (78 atoms): 170 s on 8 vCPUs (AMD EPYC).", "HSE06 relaxation, with a search for lower states, in our DFT code, 3 runs (78 atoms): 87 to 1,488 s each on 8 vCPUs (AMD EPYC, Intel Xeon).", "HSE06 band edges of the host in our DFT code (2 atoms): 5 s on 16 vCPUs (AMD EPYC).", "HSE06 relaxation, with a search for lower states, in our DFT code, 6 runs (78 atoms): 13 to 23 s each on one H200.", "DD-RSH-CAM single point, with a search for lower states, in our DFT code (78 atoms): 275 s on 8 vCPUs (AMD EPYC).", "DD-RSH-CAM relaxation, with a search for lower states, in our DFT code, 3 runs (78 atoms): 150 to 5,046 s each on 8 vCPUs (AMD EPYC, Intel Xeon).", "DD-RSH-CAM band edges of the host in our DFT code (2 atoms): 6 s on 16 vCPUs (AMD EPYC).", "DD-RSH-CAM relaxation, with a search for lower states, in our DFT code, 7 runs (78 atoms): 20 to 37 s each on one H200.", "HSE06 single point, with a search for lower states, in our DFT code (78 atoms): 11 s on one H200.", "DD-RSH-CAM single point, with a search for lower states, in our DFT code (78 atoms): 11 s on one H200.", "HSE06 single point of a reference in our DFT code, 2 runs (2 atoms): 24 to 30 s each on 8 vCPUs (AMD EPYC).", "r²SCAN single point, with a search for lower states, in our DFT code, 6 runs (78 atoms): 38 to 122 s each on 8 vCPUs (AMD EPYC).", "r²SCAN single point of a reference in our DFT code, 2 runs (2 atoms): 4 to 5 s each on 8 vCPUs (AMD EPYC).", "G₀W₀ of the host in our DFT code (2 atoms): 4 s on 32 vCPUs (AMD EPYC).", "G₀W₀ of a doped supercell in our DFT code, 2 runs (78 atoms): 41 to 65 s each on 16 vCPUs (AMD EPYC)."]}